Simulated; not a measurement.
{"formula": "Co2Ir", "space_group": "Cm", "property": "plasma frequency and Fermi velocity", "method": {"name": "r²SCAN", "program": "The DFT code and BoltzTraP2 26.3.1", "known_error": "In our tests on 28 metals, its plasma frequencies missed the measured ones by 13% in the median and were mostly too high, most of all in the magnets Fe and FeSn, at 1.7 and 2.6 times the measured."}, "notes": ["BoltzTraP2 interpolated the bands from 845 irreducible k-points. The sums over the Fermi surface are at 300 K, without spin–orbit coupling. The plasma frequency is Drude's, unscreened. All electrons are taken to have one mean free path λ, which isn't calculated. Correlations that make electrons heavier are left out.", "These are the figures of the magnetic order that is given, and can change much with that order.", "The remaining notes are on the crystal's structure and ground state.", "r²SCAN puts the magnetic metals Cr, Fe and Co too low in energy beside many of their compounds, so one that has been made can seem unstable, most of all where that element is among its competing phases.", "r²SCAN can give a metal moments that are too large, or that the real one lacks, and can choose the wrong order."], "values": {"plasma_frequency_eV": 4.86, "rms_fermi_velocity_1e5_m_per_s": 3.76, "resistivity_times_mean_free_path_1e-16_ohm_m2": 9.06, "lowest_plasma_frequency_eV": 4.21, "highest_plasma_frequency_eV": 5.58, "resistivity_times_mean_free_path_along_best_axis_1e-16_ohm_m2": 7.7, "resistivity_times_mean_free_path_along_worst_axis_1e-16_ohm_m2": 11.5, "spin_polarisation_of_current_percent": 15}, "structure": {"cell": {"a": 9.406, "b": 2.638, "c": 6.082, "beta": 104.44}, "sites": [["Co", "2a", 0, 0, 0], ["Co", "2a", 0.055, 0, 0.611], ["Co", "2a", 0.3373, 0, 0.6694], ["Co", "2a", 0.6662, 0, 0.348], ["Ir", "2a", 0.3894, 0, 0.2829], ["Ir", "2a", 0.7178, 0, 0.9383]], "relaxed_in": "r²SCAN", "starting_structure": "a calculated one from the Alexandria database"}, "ground_state": {"method": "r²SCAN", "program": "dft", "energy_above_hull_meV_per_atom": 22, "magnetic_order": "ferromagnetic"}, "notes_on_the_results": {"notes": ["The plasma frequency is 5.58 eV along b, 4.70 at 31° from the normal to the ab plane and 4.21 at 31° from a, with a root mean square of 4.86.", "The resistivity times λ is 7.70 × 10⁻¹⁶ Ω m² along b, 8.73 at 19° from a and 11.5 at 19° from the normal to the ab plane, with a harmonic mean of 9.06.", "The mean plasma frequency is 3.69 eV for the majority spin and 3.17 eV for the minority spin, which add in squares. In these sums the two spins have 0.21 and 0.57 states per eV and atom, with root-mean-square velocities of 5.47 and 2.87 × 10⁵ m/s. With one relaxation time, the current's spin polarisation is 15%, in favour of the majority spin."]}, "run_times": {"this_property": ["r²SCAN single point with band energies, 4 runs (6 atoms, 1,152 k-points, spin-polarised): from 29 s (bands at 320 k-points) to 32 s (bands at 422 k-points) on 16 vCPUs (AMD EPYC), summing to 2.0 min.", "BoltzTraP2, band interpolation and Boltzmann transport, 2 runs (6 atoms): 19 s (16 bands, 264 irreducible k-points) and 19 s (17 bands, 845 irreducible k-points) on 4 vCPUs (Intel Xeon).", "Together these used 35 vCPU-minutes."]}}